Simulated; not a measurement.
{"formula": "CsGdZnTe3", "space_group": "Cmcm", "property": "relaxed structure and ground state", "method": {"name": "r²SCAN", "program": "ABINIT 10.8.3", "in_general": "The crystal is relaxed with density functional theory in ABINIT, a plane-wave PAW code, using r²SCAN, a meta-GGA functional, with spin. DFT starts from a learned potential's guess (PET-MAD or PET-OMat) where that lies near the starting structure, and from the starting structure too where the guess goes far. A few collinear magnetic orders are tried wherever a moment survives, and the relaxation keeps the starting symmetry unless such an order lowers it. All this is at 0 K, for perfectly ordered crystals, without zero-point energy, spin–orbit coupling, a Hubbard U or long-range dispersion forces. ABINIT's PAW files are the JTH set, which was made with PBE.", "caveats": ["Spin–orbit coupling, which is left out, may narrow this gap. In our tests on 257 tellurides, pooled over methods from PBE and r²SCAN to hybrids and G₀W₀, it took 0.2 eV off the gap in the median, and up to 0.6."]}, "caution": "Some of these results are doubtful; see the notes after them.", "structure": {"cell": {"a": 4.452, "b": 17.113, "c": 11.828}, "sites": [["Cs", "4c", 0, 0.2551, 0.25], ["Gd", "4a", 0, 0, 0], ["Zn", "4c", 0, 0.5378, 0.25], ["Te", "4c", 0, 0.942, 0.25], ["Te", "8f", 0, 0.3796, 0.5612]], "relaxed_in": "r²SCAN", "starting_structure": "a measured one from the Crystallography Open Database", "before_relaxation": {"space_group": "Cmcm", "cell": {"a": 4.416, "b": 16.715, "c": 11.699}, "sites": [["Cs", "4c", 0, 0.2562, 0.25], ["Gd", "4a", 0, 0, 0], ["Zn", "4c", 0, 0.54, 0.25], ["Te", "4c", 0, 0.9411, 0.25], ["Te", "8f", 0, 0.3762, 0.5584]]}}, "values": {"volume_Å3_per_atom": 37.55, "density_g_per_cm3": 5.44, "formation_energy_eV_per_atom": -1.301, "band_gap_eV": 1.75, "least_direct_gap_eV": 1.75, "magnetic_order": "antiferromagnetic", "net_spin_moment_μB_per_formula_unit": 0.0, "largest_atomic_spin_moment_μB": 7.03}, "measured": ["Measured at 153 K: a = 4.416 Å, b = 16.715 Å and c = 11.699 Å (Yao et al., Inorganic Chemistry, 2004; COD 4312032). The relaxed volume is 4.3% larger. In the measured cell, the relaxed fractional coordinates put every atom within 0.07 Å of its measured place."], "notes_on_the_results": {"notes": ["Relaxed CsGdZnTe₃: space group Cmcm, 12 atoms in the primitive cell, 37.55 Å³ per atom, 5.44 g/cm³", "Neighbours: Cs has 8 Te (2 at 3.90, 4 at 3.91 and 2 at 4.25 Å). Gd has 6 Te at 3.12 Å [GdTe₆ octahedron]. Zn has 4 Te (2 at 2.64 and 2 at 2.76 Å) [ZnTe₄ tetrahedron, angles 107 to 115°]. Te1 has 2 Zn at 2.76 Å (107° apart), 2 Gd at 3.12 Å and 2 Cs at 3.90 Å. Te2 has 1 Zn at 2.64 Å, 2 Gd at 3.12 Å and 3 Cs (2 at 3.91 and 1 at 4.25 Å). The shortest Gd–Zn distance is 3.76 Å.", "Formation energy: −1.301 eV per atom, from bcc Cs (space group Im-3m), ferromagnetic hcp Gd (space group P6_3/mmc), hcp Zn (space group P6_3/mmc) and trigonal Te (space group P3_121).", "Magnetism: antiferromagnetic, with no net moment. Spins are parallel out to 4.45 Å, and opposed in all of the Gd–Gd pairs at 5.91 Å and in all at 7.40 Å. The spins form alternating (001) layers, 5.9 Å apart. The pairs that Te bridges at over 140° are Gd–Te–Gd at 5.91 Å (143°), all opposed. The moments within atomic spheres, whose radii are about 0.4 of each atom's shortest bond and so grow with it, are Gd ±7.03 μB.", "This is the lowest state found from nine collinear starts. On the structure relaxed from parallel spins, rougher runs with fewer k-points give the states these energies in meV per Gd, by the share of Gd–Gd pairs that are opposed: all at 4.45 Å, half at 5.92 Å and half at 8.85 Å, −3.5; all at 4.45 Å, all at 5.92 Å and half at 8.85 Å, −2.9; this order (none at 4.45 Å, all at 5.92 Å and none at 8.85 Å), −1.7; none at 4.45 Å, all at 5.92 Å and all at 8.85 Å, −1.4; parallel, 0. The order that is lowest in the list has no final run to set against this one, so the pattern of the opposed spins is in doubt. The list leaves out further states, from −0.9 up.", "Band gap (r²SCAN): 1.75 eV, direct, at Γ. Spin–orbit coupling, which is left out, may narrow this gap. In our tests on 257 tellurides, pooled over methods from PBE and r²SCAN to hybrids and G₀W₀, it took 0.2 eV off the gap in the median, and up to 0.6."], "on_the_method": {"caveats": ["The order that is lowest in the list has no final run to set against this one, so the pattern of the opposed spins is in doubt."]}}, "run_times": {"this_calculation": ["ABINIT, r²SCAN single point, 13 runs (spin-polarised, light settings): from 12 min (12 atoms, 10 k-points) to 6.4 h (24 atoms, 10 k-points) on 16 vCPUs, summing to 28 h.", "The learned potential PET-OMat, finite-difference Hessian to precondition DFT's relaxation, 5 runs: from 8 s to 11 s (both of those: 12 atoms) on 4 vCPUs, summing to 45 s.", "ABINIT, r²SCAN relaxation, 2 runs (12 atoms, spin-polarised): 55 min (12 k-points, 4 steps) and 2.0 h (80 k-points, 3 steps) on 16 vCPUs (AMD EPYC).", "ABINIT, r²SCAN relaxation, unfinished, 3 runs (spin-polarised): from 8.0 h (12 atoms, 81 k-points) to 8.0 h (24 atoms, 40 k-points) on 16 vCPUs (AMD EPYC), summing to 24 h.", "ABINIT, r²SCAN single point with band energies (12 atoms, 80 k-points, bands at 75 k-points, spin-polarised): 99 min on 16 vCPUs (AMD EPYC).", "Together these used 900 vCPU-hours."]}}